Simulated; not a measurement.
{"formula": "BiNiPuO6", "space_group": "P-31c", "property": "Bader charges", "method": {"name": "r²SCAN+U (U = 2.4 eV on Ni and 1 eV on Pu), with Bader's analysis of the density", "program": "our DFT code", "known_error": "In our tests on over 100 crystals, our DFT code's and VASP's mean charges of an element differed by 0.01 e in the median, and by about 0.3 e at most, in perchlorates, where our DFT code's match a calculation with all the electrons."}, "notes": ["A Bader charge is not an oxidation state: in a salt it's usually smaller, and in an alloy it also counts how the atoms share the space.", "Our own script averages the atoms' charges, and gives any maximum of the density on a bond between two like atoms of a non-metal or metalloid to those atoms.", "The values leave out spin–orbit coupling.", "The remaining notes are on the crystal's structure and ground state.", "The ground state's two gaps alone don't show whether spin–orbit coupling has inverted the bands.", "In our tests on oxides, the gap in r²SCAN with a U missed measured ones by 0.5 eV on average, and was about as often too wide as too narrow.", "With spin–orbit coupling a gap in r²SCAN+U is usually too narrow, unless the bands are inverted, so it needn't be nearer the real one than the gap without.", "r²SCAN+U can choose the wrong magnetic order, or give one to a crystal that really has none."], "caution": "The crystal's structure or ground state is in some doubt; see the notes after the results.", "structure": {"cell": {"a": 5.271, "c": 10.139}, "sites": [["Bi", "2b", 0, 0, 0], ["Ni", "2c", "1/3", "2/3", 0.25], ["Pu", "2d", "2/3", "1/3", 0.25], ["O", "12i", 0.0082, 0.36, 0.6393]], "relaxed_in": "r²SCAN+U (U = 2.4 eV on Ni and 1 eV on Pu)", "starting_structure": "a calculated one from the Alexandria database"}, "values": {"mean_charges_e": {"Bi": 2.12, "Ni": 1.35, "Pu": 2.74, "O": -1.04}, "mean_basin_volumes_Å3": {"Bi": 17.6, "Ni": 8.8, "Pu": 13.0, "O": 13.8}}, "ground_state": {"method": "r²SCAN+U", "program": "our DFT code", "energy_above_hull_meV_per_atom": 114, "magnetic_order": "antiferromagnetic"}, "notes_on_the_results": {"notes": ["The remaining notes are on the crystal's structure and ground state.", "The ground state's moments on plutonium are the spins alone, without the orbital moments that spin–orbit coupling brings. The real moments on plutonium, and their order, may be quite different, or they may vanish."]}, "run_times": {"this_property": ["Our DFT code, r²SCAN+U single point with Bader charges (18 atoms, 196 k-points, spin-polarised): 52 s on 16 vCPUs (Intel Xeon)."]}}